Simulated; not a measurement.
{"material": "amorphous C₄₃H₂₉N₁₅Si₁₃ at 1.940 g/cm³", "family": "covalent amorphous films", "design": {"base": "C", "second": "H", "second_percent": 29, "third": "Si", "third_percent": 13, "fourth": "N", "fourth_percent": 15, "packing": 71}, "nominal_atomic_percent": {"C": 43.0, "H": 29.0, "N": 15.0, "Si": 13.0}, "method": "One cell of this glass, which learned potentials quenched from the melt and DFT then relaxed. One cell's values scatter about the glass's. Springs hindered gas molecules from forming while it was hot, and where there is Si they also hinder any O from bonding to C or H. The density is an input. So fast a quench leaves far more dangling bonds than a real film has, and the composition may really crystallise or unmix. VASP then calculated the cells in r²SCAN+rVV10 at one k-point, without spin. A learned potential proposes how the ions follow a strain or a field, and directions in which it slides are pinned. That can leave one cell's modulus a fifth too high. The moduli are Voigt's averages, an upper bound. Neighbours are counted within 0.4 Å of the sum of their covalent radii but not across four-membered rings, and their means are over the atoms other than hydrogen. The mean bond length averages each kind of bond's median, and leaves out bonds to hydrogen. The formation energy is from the elements' crystals and molecules, with no correction. The electrons' responses are plain r²SCAN's. The spectrum is of independent electrons on a finer mesh, with the empty bands raised by HSE06's shift. The index is at 633 nm, from ε∞ in a finite field, with that spectrum's dispersion.", "check_against_measurements": {"summary": "Against measurements on deposited films, at their measured densities, this method's mean error, and its root-mean-square error in a change, were: Young's modulus 15% high and 31% (9 cases, and 4 with no value); index 31% high and 76% (10 cases, and 7 with no value); dielectric constant κ 4% low and 23% (13 cases, and 1 with no value). Over amorphous materials of all sorts, they were 1% high and 2% for 50 bond lengths, and 1% high and 13% for 53 coordination numbers. The index did no better than predicting no change. No formation energy or thermal conductivity was compared.", "properties": {"Young's modulus": {"bar": "missed, with an error in a change of 31%, against a bar of 22% and 143% for predicting no change", "least_change_taken_as_resolved": "37%"}, "dielectric constant κ": {"bar": "missed, with an error in a change of 23%, against a bar of 15% and 40% for predicting no change", "least_change_taken_as_resolved": "27%"}, "mean bond length": {"bar": "missed, with an error in a change of 2.7% among films, against a bar of 2% and 22% for predicting no change", "least_change_taken_as_resolved": "4%"}, "mean coordination number": {"bar": "missed, with an error in a change of 13% (15% among films), against a bar of 10% and 69% for predicting no change", "least_change_taken_as_resolved": "17%"}}, "failed": {"refractive index": "an error in a change of 76%, against a bar of 3.5% and 18% for predicting no change"}}, "atoms_in_the_cell": {"C": 53, "H": 35, "N": 19, "Si": 16}, "density_g_per_cm3": 1.94, "youngs_modulus_gpa": 98.266, "mean_coordination": 3.307, "mean_bond_length_angstrom": 1.597, "formation_energy_ev_per_atom": -0.128, "pressure_gpa": 1.895, "bulk_modulus_gpa": 65.388, "shear_modulus_gpa": 39.321, "failures": [], "structure_from_the_learned_potential": {"cubic_cell_side_angstrom": 10.59, "positions_angstrom": {"C": [[1.009, 3.089, 6.667], [4.154, 4.011, 5.932], [0.354, 4.295, 1.252], [2.004, 9.114, 7.981], [5.743, 2.147, 5.626], [6.274, 8.057, 3.295], [3.923, 1.685, 3.196], [4.243, 6.77, 2.834], [5.389, 7.652, 7.044], [3.578, 2.099, 4.494], [2.33, 1.8, 4.996], [1.81, 4.384, 6.876], [3.064, 8.08, 8.149], [4.879, 7.901, 3.361], [4.101, 8.865, 4.036], [6.07, 2.26, 9.543], [2.112, 7.597, 3.639], [4.713, 9.86, 7.815], [4.791, 5.53, 2.186], [9.437, 6.478, 2.361], [3.539, 4.889, 1.514], [2.75, 8.698, 4.218], [2.393, 10.423, 7.679], [2.85, 4.713, 5.784], [0.711, 7.309, 3.759], [3.896, 1.229, 9.034], [1.297, 1.426, 4.138], [10.098, 0.559, 5.655], [0.629, 8.944, 8.217], [2.369, 5.592, 2.158], [10.308, 9.85, 7.724], [0.183, 3.052, 5.399], [0.183, 6.402, 2.736], [7.099, 7.179, 2.64], [4.494, 2.844, 5.364], [2.869, 6.699, 2.891], [10.56, 7.839, 4.778], [0.244, 0.185, 6.746], [2.903, 1.197, 2.38], [0.504, 0.821, 1.824], [10.524, 1.673, 4.744], [10.282, 4.175, 4.882], [1.556, 0.66, 7.001], [4.404, 8.571, 7.65], [9.98, 0.111, 2.051], [8.449, 7.191, 3.037], [5.192, 1.272, 9.684], [1.565, 1.125, 2.795], [2.032, 1.952, 6.476], [3.693, 0.205, 8.194], [0.187, 7.918, 9.168], [5.337, 1.773, 2.701], [1.018, 5.448, 2.043]], "H": [[0.971, 7.186, 9.37], [3.523, 5.082, 0.434], [5.542, 0.892, 2.087], [2.181, 9.435, 4.767], [0.5, 8.461, 5.487], [1.151, 3.588, 0.991], [5.157, 7.521, 5.981], [10.587, 8.408, 10.126], [3.149, 0.881, 1.371], [0.642, 1.274, 0.843], [4.609, 9.734, 4.439], [4.881, 4.448, 6.613], [5.515, 0.353, 10.176], [6.313, 2.628, 6.408], [3.521, 3.806, 1.637], [6.694, 8.916, 3.808], [5.517, 1.124, 5.935], [10.271, 3.643, 3.052], [3.191, 7.785, 9.203], [3.118, 1.959, 9.229], [0.13, 5.097, 5.245], [5.421, 2.604, 1.996], [5.304, 6.65, 7.472], [1.118, 5.214, 6.974], [9.89, 10.185, 3.003], [5.771, 3.142, 8.979], [5.71, 10.245, 7.648], [2.757, 7.166, 7.629], [9.767, 1.779, 3.97], [3.022, 5.791, 5.813], [5.123, 4.871, 3.005], [2.312, 4.292, 7.847], [2.949, 2.207, 6.994], [5.63, 6.784, 9.788], [2.416, 4.503, 4.805]], "N": [[7.436, 9.502, 0.968], [8.55, 3.222, 9.049], [7.644, 3.375, 3.633], [8.033, 8.827, 5.895], [8.748, 0.651, 9.891], [7.552, 4.772, 1.08], [5.976, 7.196, 0.058], [9.863, 5.444, 8.075], [8.574, 7.044, 10.388], [8.114, 3.78, 6.474], [8.302, 5.961, 5.338], [7.885, 6.732, 7.807], [10.588, 2.865, 7.756], [7.519, 9.056, 8.731], [9.941, 3.656, 2.091], [10.28, 4.772, 0.033], [7.588, 0.513, 4.231], [8.116, 0.91, 7.214], [7.884, 1.945, 1.2]], "Si": [[8.96, 5.727, 0.738], [9.267, 6.88, 8.851], [8.631, 10.36, 8.461], [8.457, 0.208, 0.978], [6.69, 1.88, 4.027], [10.041, 4.048, 9.015], [7.183, 8.163, 7.286], [8.766, 7.571, 4.849], [8.44, 4.297, 4.82], [8.796, 2.52, 7.464], [7.82, 2.106, 10.082], [6.357, 6.055, 1.332], [8.212, 3.405, 1.993], [8.321, 0.011, 5.603], [8.499, 5.407, 6.971], [7.331, 8.331, 10.4]]}}, "structure_relaxed_by_dft": {"cubic_cell_side_angstrom": 10.59, "positions_angstrom": {"C": [[1.021, 3.068, 6.656], [4.143, 4.037, 5.878], [0.394, 4.272, 1.276], [1.986, 9.087, 7.978], [5.73, 2.154, 5.614], [6.322, 8.172, 3.175], [3.889, 1.685, 3.169], [4.295, 6.813, 2.802], [5.364, 7.534, 7.039], [3.556, 2.096, 4.474], [2.314, 1.761, 4.985], [1.818, 4.371, 6.85], [3.037, 8.028, 8.122], [4.933, 7.972, 3.295], [4.154, 8.921, 4.007], [6.035, 2.393, 9.676], [2.165, 7.616, 3.661], [4.688, 9.783, 7.691], [4.839, 5.553, 2.182], [9.488, 6.459, 2.387], [3.589, 4.899, 1.521], [2.812, 8.721, 4.24], [2.383, 10.391, 7.691], [2.825, 4.726, 5.734], [0.761, 7.296, 3.806], [3.997, 1.227, 8.878], [1.275, 1.36, 4.147], [10.055, 0.567, 5.706], [0.61, 8.928, 8.248], [2.411, 5.597, 2.165], [10.28, 9.842, 7.776], [0.193, 3.039, 5.401], [0.224, 6.374, 2.79], [7.168, 7.215, 2.599], [4.472, 2.851, 5.341], [2.919, 6.729, 2.886], [0.009, 7.839, 4.816], [0.205, 0.196, 6.829], [2.868, 1.172, 2.366], [0.464, 0.751, 1.831], [10.496, 1.65, 4.78], [10.29, 4.157, 4.866], [1.526, 0.639, 7.017], [4.372, 8.486, 7.586], [9.937, 0.034, 2.052], [8.489, 7.223, 3.031], [5.319, 1.298, 9.41], [1.528, 1.061, 2.796], [2.029, 1.91, 6.463], [3.711, 0.16, 8.107], [0.189, 7.906, 9.215], [5.308, 1.796, 2.667], [1.062, 5.422, 2.077]], "H": [[0.96, 7.149, 9.401], [3.578, 5.088, 0.437], [5.521, 0.945, 2.009], [2.25, 9.45, 4.814], [0.526, 8.497, 5.51], [1.191, 3.562, 1.005], [5.156, 7.308, 5.982], [0.014, 8.406, 10.178], [3.111, 0.867, 1.348], [0.592, 1.226, 0.853], [4.657, 9.804, 4.391], [4.867, 4.492, 6.556], [5.803, 0.328, 9.543], [6.303, 2.648, 6.39], [3.565, 3.813, 1.65], [6.74, 9.086, 3.602], [5.499, 1.135, 5.95], [10.274, 3.661, 3.077], [3.165, 7.738, 9.181], [3.258, 1.997, 9.097], [0.137, 5.078, 5.251], [5.402, 2.67, 2.008], [5.323, 6.576, 7.573], [1.115, 5.193, 6.972], [9.842, 10.103, 3.007], [5.615, 3.39, 9.52], [5.675, 10.154, 7.434], [2.691, 7.112, 7.623], [9.754, 1.739, 3.984], [2.979, 5.812, 5.76], [5.183, 4.916, 3.019], [2.35, 4.279, 7.812], [2.964, 2.143, 6.958], [5.048, 7.511, 0.124], [2.372, 4.506, 4.761]], "N": [[7.324, 9.511, 0.944], [8.579, 3.204, 9.082], [7.636, 3.37, 3.64], [7.999, 8.81, 5.883], [8.66, 0.638, 9.897], [7.592, 4.758, 1.083], [5.985, 7.133, 10.579], [9.871, 5.444, 8.107], [8.535, 7.032, 10.404], [8.134, 3.785, 6.492], [8.329, 5.952, 5.332], [7.924, 6.745, 7.788], [0.017, 2.866, 7.766], [7.465, 9.053, 8.717], [9.968, 3.629, 2.1], [10.343, 4.782, 0.041], [7.571, 0.502, 4.198], [8.15, 0.91, 7.177], [7.894, 1.934, 1.235]], "Si": [[9.009, 5.724, 0.758], [9.267, 6.878, 8.871], [8.583, 10.346, 8.468], [8.405, 0.204, 1.005], [6.66, 1.884, 4.009], [10.073, 4.042, 9.031], [7.136, 8.124, 7.28], [8.78, 7.565, 4.86], [8.452, 4.274, 4.825], [8.812, 2.536, 7.491], [7.785, 2.141, 10.12], [6.407, 6.029, 1.297], [8.238, 3.395, 2.015], [8.264, 10.559, 5.575], [8.527, 5.409, 6.977], [7.284, 8.313, 10.376]]}}, "run_times": ["melt and quenches on learned NEPs in LAMMPS, and an anneal on PET-MAD-S 1.6, 6 runs (123 to 128 atoms): 8,008 to 8,447 s each on 4 vCPUs (AMD EPYC).", "r²SCAN+rVV10 relaxation in VASP, 6 runs (123 to 128 atoms): 429 to 1,356 s each on 16 vCPUs (AMD EPYC).", "r²SCAN response to a field in VASP, 3 runs (126 to 128 atoms): 1,359 to 2,765 s each on 16 vCPUs (AMD EPYC).", "a step, with no result, 2 runs: 4,764 to 7,364 s each on 16 vCPUs (AMD EPYC, Intel Xeon).", "r²SCAN+rVV10 elastic constants in VASP, 6 runs (123 to 128 atoms): 654 to 1,359 s each on 16 vCPUs (AMD EPYC, Intel Xeon).", "HSE06 levels in VASP, 4 runs (126 to 128 atoms): 104 to 669 s each on 16 vCPUs (AMD EPYC).", "r²SCAN optical spectrum in VASP, 4 runs (126 to 128 atoms): 292 to 794 s each on 16 vCPUs (AMD EPYC, Intel Xeon).", "r²SCAN+rVV10 force constants in VASP (128 atoms): 816 s on 16 vCPUs (AMD EPYC).", "r²SCAN response to a field in VASP, with no result: 51 s on 16 vCPUs (AMD EPYC)."]}